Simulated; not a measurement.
{"title": "CH₂F₂ breaking its C–F bond, on bare tetragonal SrTiO₃(001), SrO-ended", "sort": "an etchant's dissociation", "process": "chemical etching, by neutral molecules or atoms in a vacuum, with no ions, light or solvent", "equation": "the surface + CH₂F₂(g) → CH₂F (on 1 O and 1 Sr) + F (on 2 Sr), with the surface's Ti57–O89 and Sr81–O89 parted", "notation": "A star marks an atom that is bound to the rest of the solid, a dot a dangling bond, and (g) one molecule or atom in the gas.", "surface": "bare tetragonal SrTiO₃(001), SrO-ended.", "molecules": ["CH₂F₂, difluoromethane"], "series": [{"series": "A molecule breaks one of its bonds on a bare surface (the surface: bare tetragonal SrTiO₃(001), SrO-ended)", "what_changes": "the etchant", "here": "CH₂F₂"}, {"series": "A molecule breaks one of its bonds on a bare surface (the etchant: CH₂F₂)", "what_changes": "the surface and its site", "here": "bare tetragonal SrTiO₃(001), SrO-ended"}], "method": {"slab": "The slab was cut from the bulk crystal, with 5 planes, of which the lowest 2 are held. Its back is bare and relaxed. For this record DFT relaxed all but the 40 held atoms of the slab's 96 (Sr₂₄Ti₁₆O₅₆), in a periodic cell of 11.00 by 11.00 Å at 90° (1.21 nm²) that is 25 Å high.", "dft": "Plane-wave PAW DFT, with a cutoff of 570 eV (around which the plane waves fade out), a 2×2 mesh of k-points shifted from Γ by 0.5 and 0.5 of a step, Gaussian smearing of 0.01 eV and a dipole correction. Each gas is one molecule in a box, at the same cutoff. Structures were converged on r²SCAN+rVV10's own forces, to 0.03 eV/Å unless a doubt says otherwise, by our optimiser, in which a learned potential only chooses the next point. Each energy is then a single point with a search for lower electronic states, magnetic ones included. The values in HSE06-D3(BJ), rev-vdW-DF2, RPBE and ωB97M-V are such single points on r²SCAN+rVV10's structures, and not those methods' own minima or saddles. RPBE has no dispersion term, so can put a state that dispersion binds, as it does a large adsorbed molecule, far too high.", "search": "Paths were searched with the potential PET-MAD (PET-MAD-S 1.6, learned from r²SCAN without spin), with D3(BJ) added. From 1 choice of reacting atoms it relaxed 112 poses with the bonds half made, tried to climb from 17 of them to saddles, and drove the bonds from 10 other starts, and found 7 paths, repeats included. 4 of the lowest paths were then tried in DFT. The record gives one that runs downhill from the gas if there is one, and otherwise the lowest, preferring those without side reactions. Each saddle has a negative curvature in DFT, and was followed down on both sides. A lower path, or another reaction altogether, may exist. Any barrier between the gas and the path's start wasn't searched for in DFT. Beside those counts, a second search from 40 new starts, with another learned potential, offered DFT no further path. The lowest product was sought from poses of the whole gas, and then by 626 relaxations in another learned potential, with the fragments set down at random sites or as in like cases' products. DFT relaxed 11 of the forms that those searches gave. The times that are listed leave out those searches' runs on the potentials.", "zero_point_terms": "They are harmonic, from the vibrations of 11 atoms at and around the reacting bonds, with all the others held.", "warnings": "The optimiser's points go through the program's interface for dynamics, which can warn of a trajectory's energy whenever the search jumps to an unrelated structure. A real change of electronic state at a given structure shows against its single point, and is then listed as a doubt."}, "known_errors": ["This sort of step hasn't been checked against measurements. Where 17 saddles from the same search were set against experiments, mostly for small molecules on silicon and metals, r²SCAN+rVV10's energy from the gas was off by 0.38 eV on average (70% of their mean size), and too low in 16.", "In a random 44 steps with a whole barrier, a harder search from another seed moved that by a mean 0.04 eV (3%), and lowered no highest saddle by over 0.05 eV, but in two it found only a barrier 0.3 or 0.5 eV (5 or 48%) higher. Of eight with a partial or stray path, it lowered one by 1.05 eV (75% of those barriers' mean). Of 11 with no barrier, it gave a saddle in one. ", "Energies are electronic ones, extrapolated to no smearing, with no zero-point, thermal or entropy terms and no spin–orbit coupling. They hold for this slab and coverage, and the slab's size wasn't varied for this case.", "The usual search tries only some starts, at nearby pairs of sites, so for a dissociation it can miss a much easier route, such as an attack from another side or by a farther atom."], "doubts": ["This slab is the plain cut of the crystal's low-temperature form, and leaves out any reconstruction of the real face."], "reacting_bonds": {"mechanism_searched": "One C–F bond parts. The halves were drawn towards open atoms of the surface, but are free to end anywhere, or to part further.", "site_and_mechanism": "with F drawn to Sr and C to O", "bonds_to_break": ["F100–C97"], "pairs_that_the_search_drew_together": ["Sr81–F100", "O89–C97"]}, "outcome": "One saddle was found on the path.", "values": [{"quantity": "barrier", "definition": "The energy of the saddle less that of the path's start.", "eV": {"r²SCAN+rVV10": 1.87, "HSE06-D3(BJ)": 2.16, "rev-vdW-DF2": 1.74, "RPBE": 1.93, "ωB97M-V": 2.13}, "agreement": "The slab's 4 methods with dispersion span 0.42 eV, or 22% of r²SCAN+rVV10's value.", "zero_point_term_to_add_eV": {"r²SCAN+rVV10": -0.07}}, {"quantity": "saddle's energy from the gas", "definition": "The energy of the saddle less that of the reactants apart. It's negative where the saddle lies below the gas's level.", "eV": {"r²SCAN+rVV10": 1.32, "HSE06-D3(BJ)": 1.63, "rev-vdW-DF2": 1.27, "RPBE": 1.85, "ωB97M-V": 1.59}, "agreement": "The slab's 4 methods with dispersion agree on the sign, and span 0.36 eV, or 27% of r²SCAN+rVV10's value. RPBE, without dispersion, has the same sign as r²SCAN+rVV10.", "zero_point_term_to_add_eV": {"r²SCAN+rVV10": -0.04}}, {"quantity": "reverse barrier", "definition": "The energy of the saddle less that of the path's end.", "eV": {"r²SCAN+rVV10": 3.69, "HSE06-D3(BJ)": 3.96, "rev-vdW-DF2": 3.54, "RPBE": 3.9, "ωB97M-V": 3.92}, "agreement": "The slab's 4 methods with dispersion span 0.42 eV, or 11% of r²SCAN+rVV10's value.", "zero_point_term_to_add_eV": {"r²SCAN+rVV10": -0.05}}, {"quantity": "adsorption energy", "definition": "The energy of the path's start less that of the reactants apart. It's negative where the gas binds, before it reacts. Only places near the reacting sites were searched.", "eV": {"r²SCAN+rVV10": -0.56, "HSE06-D3(BJ)": -0.54, "rev-vdW-DF2": -0.47, "RPBE": -0.08, "ωB97M-V": -0.54}, "agreement": "The slab's 4 methods with dispersion agree on the sign, and span 0.09 eV, or 16% of r²SCAN+rVV10's value. RPBE, without dispersion, has the same sign as r²SCAN+rVV10.", "zero_point_term_to_add_eV": {"r²SCAN+rVV10": 0.03}}, {"quantity": "reaction energy", "definition": "The energy of the path's end less that of the reactants apart. It's negative where the step releases energy. The product is the minimum in which this path ends, and may not be the lowest.", "eV": {"r²SCAN+rVV10": -2.37, "HSE06-D3(BJ)": -2.33, "rev-vdW-DF2": -2.27, "RPBE": -2.06, "ωB97M-V": -2.33}, "agreement": "The slab's 4 methods with dispersion agree on the sign, and span 0.10 eV, or 4% of r²SCAN+rVV10's value. RPBE, without dispersion, has the same sign as r²SCAN+rVV10.", "zero_point_term_to_add_eV": {"r²SCAN+rVV10": 0.01}}], "rate_constants": {"about": "log₁₀ of rates in s⁻¹ over one saddle at one site, by harmonic transition-state theory. Each takes its method's energies, and r²SCAN+rVV10's quantum vibrations of the atoms that the zero-point terms cover, with those under 50 cm⁻¹ raised to that. The spread is that of the methods with dispersion. It isn't the whole error, since tunnelling, other paths, anharmonic motion and the other atoms' entropy are left out. None is given where a barrier is too low for the theory, or from a molecule that the method binds by under 3kT. They haven't been checked against measurements, and aren't rates of growth or etching.", "tables": [{"of": "From the gas over the saddle. It's for a free site and an ideal gas at 1 Torr, and holds while adsorbed molecules mostly desorb again. None is given where they would mostly fill the site.", "rates": [{"celsius": 25, "log10_per_second": {"r²SCAN+rVV10": -20.7, "HSE06-D3(BJ)": -25.9, "rev-vdW-DF2": -19.9, "RPBE": -29.6, "ωB97M-V": -25.3}, "spread_in_decades": 6.0}, {"celsius": 250, "log10_per_second": {"r²SCAN+rVV10": -11.0, "HSE06-D3(BJ)": -14.0, "rev-vdW-DF2": -10.6, "RPBE": -16.1, "ωB97M-V": -13.7}, "spread_in_decades": 3.4}, {"celsius": 600, "log10_per_second": {"r²SCAN+rVV10": -5.6, "HSE06-D3(BJ)": -7.4, "rev-vdW-DF2": -5.4, "RPBE": -8.7, "ωB97M-V": -7.2}, "spread_in_decades": 2.0}]}, {"of": "From the path's start over the saddle. The molecule can desorb instead, so this doesn't rank gases by how readily they react.", "rates": [{"celsius": 25, "log10_per_second": {"r²SCAN+rVV10": -18.5, "HSE06-D3(BJ)": -23.4, "rev-vdW-DF2": -16.3, "RPBE": null, "ωB97M-V": -22.9}, "spread_in_decades": 7.1}, {"celsius": 250, "log10_per_second": {"r²SCAN+rVV10": -5.3, "HSE06-D3(BJ)": -8.1, "rev-vdW-DF2": -4.0, "RPBE": null, "ωB97M-V": -7.7}, "spread_in_decades": 4.1}, {"celsius": 600, "log10_per_second": {"r²SCAN+rVV10": 1.8, "HSE06-D3(BJ)": 0.2, "rev-vdW-DF2": 2.6, "RPBE": null, "ωB97M-V": 0.4}, "spread_in_decades": 2.4}]}, {"of": "Backwards from the path's end over the saddle.", "rates": [{"celsius": 25, "log10_per_second": {"r²SCAN+rVV10": -49.2, "HSE06-D3(BJ)": -53.8, "rev-vdW-DF2": -46.7, "RPBE": -52.8, "ωB97M-V": -53.2}, "spread_in_decades": 7.1}, {"celsius": 250, "log10_per_second": {"r²SCAN+rVV10": -22.5, "HSE06-D3(BJ)": -25.2, "rev-vdW-DF2": -21.1, "RPBE": -24.6, "ωB97M-V": -24.8}, "spread_in_decades": 4.1}, {"celsius": 600, "log10_per_second": {"r²SCAN+rVV10": -8.4, "HSE06-D3(BJ)": -9.9, "rev-vdW-DF2": -7.5, "RPBE": -9.6, "ωB97M-V": -9.7}, "spread_in_decades": 2.4}]}]}, "notes": ["A separate search over sites and conformers found no product of this equation alone that lies more than 0.05 eV below this path's."], "states": {"about": "All of these are r²SCAN+rVV10's, unless a key names another method. An atom's number is its place in the cell, and a bonded neighbour is any atom within about 1.3 times the sum of the covalent radii, which at a saddle can be a mere contact. Energies count from the surface before the step, with any arriving gas far away. An imaginary wavenumber is from DFT's curvature along a direction that the optimiser's model gave, so its size is a lower limit. Stiff vibrations are the harmonic ones above 1300 cm⁻¹, of the atoms around the reacting bonds alone. A slab's gap and edges are those of the whole thin slab at its k-points, surface states and underside included, so they aren't the material's own. Those points omit Γ, so they can overstate even the slab's gap, and serve only to compare states. Where a molecule has no bound empty level, its LUMO is a state of its box. The dipole is the whole cell's, and is positive where its positive end is on top.", "in_order": [{"state": "the surface before the step", "is": "a minimum", "bonded_neighbours_Å": {"Sr81": "8 O at 2.56 to 2.76", "O89": "Ti57 1.92, Sr83 2.75, Sr86 2.76, Sr85 2.76, Sr81 2.76"}, "bader_charges_e": {"Sr81": 1.61, "O89": -1.39}, "gap_eV": {"r²SCAN+rVV10": 2.74, "HSE06-D3(BJ)": 3.88}, "band_edges_from_the_vacuum_eV": {"r²SCAN+rVV10": {"highest_filled": -4.13, "lowest_empty": -1.4}, "HSE06-D3(BJ)": {"highest_filled": -4.77, "lowest_empty": -0.89}}, "dipole_e_Å": 0.0}, {"state": "the arriving gas", "is": "a molecule of CH₂F₂", "lengths_Å": {"F100–C97": 1.36}, "stiff_vibrations_per_cm": [1451, 1527, 3032, 3103], "bonded_neighbours_Å": {"C97": "H99 1.09, H98 1.09, F100 1.36, F101 1.36", "F100": "C97 1.36"}, "bader_charges_e": {"C97": 1.25, "F100": -0.67}, "homo_lumo_gap_eV": {"r²SCAN+rVV10": 8.46, "HSE06-D3(BJ)": 9.2}}, {"state": "the path's start", "is": "a minimum", "energy_eV": -0.56, "lengths_Å": {"F100–C97": 1.38, "Sr81–F100": 2.78, "O89–C97": 2.92}, "stiff_vibrations_per_cm": [1456, 1486, 2969, 3116], "bonded_neighbours_Å": {"Sr81": "8 O at 2.57 to 2.83, F100 2.78", "O89": "Ti57 1.95, Sr83 2.72, Sr86 2.74, Sr85 2.81, Sr81 2.83", "C97": "H98 1.09, H99 1.10, F101 1.38, F100 1.38", "F100": "C97 1.38, Sr81 2.78"}, "bader_charges_e": {"Sr81": 1.62, "O89": -1.39, "C97": 1.11, "F100": -0.69, "sum over the atoms from the gas": -0.05}, "gap_eV": {"r²SCAN+rVV10": 2.74, "HSE06-D3(BJ)": 3.88}, "dipole_e_Å": 0.12}, {"state": "the saddle", "is": "a saddle", "energy_eV": 1.32, "lengths_Å": {"F100–C97": 1.66, "Sr81–F100": 2.62, "O89–C97": 2.03}, "imaginary_wavenumber_per_cm": 457, "stiff_vibrations_per_cm": [1395, 1532, 3039, 3199], "bonded_neighbours_Å": {"Sr81": "8 O at 2.58 to 2.94, F100 2.62", "O89": "Ti57 2.09, Sr83 2.63, Sr85 2.67, Sr86 2.85, Sr81 2.94", "C97": "H99 1.08, H98 1.09, F101 1.44, F100 1.66", "F100": "C97 1.66, Sr81 2.62, Sr86 2.65"}, "bader_charges_e": {"Sr81": 1.63, "O89": -1.23, "C97": 0.87, "F100": -0.64, "sum over the atoms from the gas": -0.34}, "gap_eV": {"r²SCAN+rVV10": 2.73, "HSE06-D3(BJ)": 3.87}, "dipole_e_Å": -0.15}, {"state": "the path's end", "is": "a minimum", "energy_eV": -2.37, "lengths_Å": {"F100–C97": 2.82, "Sr81–F100": 2.37, "O89–C97": 1.31}, "stiff_vibrations_per_cm": [1385, 1532, 2841, 3057], "bonded_neighbours_Å": {"Sr81": "F100 2.37, O74 2.59, O69 2.62, O66 2.66, O91 2.72, O94 2.85, O77 2.87, O93 2.97", "O89": "C97 1.31, Sr83 2.47, Sr85 2.59", "C97": "H98 1.09, H99 1.11, O89 1.31, F101 1.53, Sr85 3.10, Sr83 3.24", "F100": "Sr81 2.37, Sr86 2.38"}, "bader_charges_e": {"Sr81": 1.65, "O89": -1.34, "C97": 1.12, "F100": -0.86, "sum over the atoms from the gas": -0.38}, "gap_eV": {"r²SCAN+rVV10": 2.71, "HSE06-D3(BJ)": 3.85}, "dipole_e_Å": -0.64}]}, "structures": {"about": "Positions in Å of the reacting groups and the atoms that hold them, with the vacuum along +z. The minima and saddles are r²SCAN+rVV10's. The slab is periodic in its plane, so two bonded atoms may be printed a cell apart.", "the path's start": "Ti57 11.00 0.00 11.91; Sr81 13.78 0.00 13.67; Sr83 8.25 -0.01 13.63; Sr85 11.00 2.77 13.66; Sr86 10.99 -2.76 13.63; O89 10.96 -0.04 13.86; C97 11.75 0.73 16.57; H98 11.59 0.58 17.64; H99 11.16 0.15 15.85; F100 13.08 0.50 16.31; F101 11.52 2.07 16.30", "the saddle": "Ti57 11.00 0.00 11.86; Sr81 13.76 -0.03 13.69; Sr83 8.23 0.02 13.63; Sr85 10.96 2.74 13.67; Sr86 11.01 -2.75 13.70; O89 10.84 0.08 13.93; C97 11.08 -0.01 15.94; H98 11.61 -0.02 16.90; H99 10.14 -0.54 15.96; F100 12.18 -1.15 15.46; F101 10.85 1.41 15.89", "the path's end": "Ti57 11.00 0.01 11.76; Sr81 13.77 -0.12 13.85; Sr83 8.12 0.05 13.69; Sr85 10.93 2.85 13.74; Sr86 11.07 -2.77 13.85; O89 10.40 0.45 14.57; C97 10.44 0.64 15.87; H98 11.19 0.05 16.41; H99 9.46 0.66 16.39; F100 12.34 -1.36 15.28; F101 10.91 2.07 16.15"}, "run_times": ["search for the step's paths with the learned potential PET-MAD and D3(BJ) (101 atoms): 3,616 s on 16 vCPUs (AMD EPYC).", "starts for a second search with the learned potential PET-MAD and D3(BJ) (101 atoms): 521 s on 8 vCPUs (AMD EPYC).", "searches for saddles and their ends with a learned potential, and not DFT (101 atoms): 175 s on one shared H100.", "r²SCAN+rVV10 relaxation, with the learned potential PET-MAD choosing the steps, 15 runs (96 to 101 atoms): 70 to 858 s each on 16 vCPUs (AMD EPYC, AMD EPYC 9755, Intel Xeon, Intel Xeon 6975P-C).", "r²SCAN+rVV10 single point, with a search for lower electronic states, 18 runs (96 to 101 atoms): 232 to 661 s each on 16 vCPUs (AMD EPYC, AMD EPYC 9755, Intel Xeon, Intel Xeon Platinum 8259CL, Intel Xeon Platinum 8488C).", "r²SCAN+rVV10 relaxation of a molecule in the DFT code, with the learned potential PET-MAD choosing the steps (5 atoms): 29 s on 8 vCPUs (AMD EPYC).", "r²SCAN+rVV10 single point of a molecule in the DFT code, with a search for lower electronic states (5 atoms): 26 s on 8 vCPUs (AMD EPYC).", "r²SCAN+rVV10 search for saddles and their ends in the DFT code, with the learned potential PET-MAD choosing the steps (101 atoms): 2,671 s on 16 vCPUs (AMD EPYC).", "rev-vdW-DF2 single point of a molecule in the DFT code, with a search for lower electronic states (5 atoms): 11 s on 8 vCPUs (AMD EPYC).", "RPBE single point of a molecule in the DFT code, with a search for lower electronic states (5 atoms): 7 s on 8 vCPUs (AMD EPYC).", "HSE06-D3(BJ) single point of a molecule in the DFT code, with a search for lower electronic states (5 atoms): 12 s on 8 vCPUs (AMD EPYC).", "ωB97M-V single point of a molecule in the DFT code, with a search for lower electronic states (5 atoms): 35 s on 8 vCPUs (AMD EPYC).", "rev-vdW-DF2 single point, with a search for lower electronic states (96 atoms): 112 s on 16 vCPUs (AMD EPYC).", "RPBE single point, with a search for lower electronic states (96 atoms): 116 s on 16 vCPUs (AMD EPYC).", "HSE06-D3(BJ) single point, with a search for lower electronic states (96 atoms): 1,374 s on 16 vCPUs (AMD EPYC).", "a run of the DFT code that needed more memory (96 atoms): 5,654 s on 16 vCPUs (Intel Xeon).", "ωB97M-V single point, with a search for lower electronic states (96 atoms): 2,396 s on 32 vCPUs (Intel Xeon).", "rev-vdW-DF2 single points on 3 structures in the DFT code, with a search for lower electronic states (101 atoms): 368 s on 16 vCPUs (AMD EPYC).", "RPBE single points on 3 structures in the DFT code, with a search for lower electronic states (101 atoms): 338 s on 16 vCPUs (AMD EPYC).", "HSE06-D3(BJ) single points on 3 structures in the DFT code, with a search for lower electronic states (101 atoms): 89 s on one H100.", "ωB97M-V single points on 3 structures in the DFT code, with a search for lower electronic states (101 atoms): 315 s on one H100.", "r²SCAN+rVV10 force constants by finite differences in the DFT code, 4 runs (96 to 101 atoms): 1,039 to 3,127 s each on 16 vCPUs (AMD EPYC, AMD EPYC 9755, Intel Xeon).", "r²SCAN+rVV10 force constants by finite differences in the DFT code (5 atoms): 101 s on 8 vCPUs (AMD EPYC)."]}